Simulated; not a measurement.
{"series": "Displacing Si, bonded to 4 C, in SiC (4H structure)", "what_changes": "the kick's direction (indexed in hexagonal axes)", "about": "These values are gathered from the members' own records, and the series may have further members that aren't given here. A pair of members is compared in the methods that have both. The methods disagree on it if two put it in opposite orders, each by more than any stated margin, and it's otherwise too close to tell if one is within that margin. Signs are counted likewise. A percentage is null where the mean size is within the margin. Agreement between methods doesn't show that they're right.", "quantities": [{"quantity": "the threshold displacement energy for any lasting damage, in eV", "methods_and_checks": ["Molecular dynamics in r²SCAN, in VASP, from rest, in cells of about 140 to 200 atoms. The damage may be among any of the crystal's elements, and not only the struck one. In tetrahedral semiconductors this method passed its check against measurements. It sets r²SCAN's least threshold for a vacancy and an interstitial, over 10 to 16 directions, against one study's least threshold for each atom, as measured by irradiation with electrons: Si in Si, 10.4 against 12.9 eV (−19%, Loferski and Rappaport, Phys. Rev. 111, 432 (1958)); Ge in Ge, 9.52 against 14.5 eV (−34%, Loferski and Rappaport, Phys. Rev. 111, 432 (1958)); C in diamond, 31.1 against 35 eV (−11%, Phys. Rev. B 14, 3690 (1976)); C in SiC (3C), 18 against 21 eV (−14%, Limoge, C. R. Physique 9, 370 (2008)); As in GaAs, 10.4 against 10 eV (+4%, Barry et al., IEEE Trans. Nucl. Sci. 37, 1726 (1990)); P in InP, 10.4 against 8 eV (+30%, Massarani and Bourgoin, Phys. Rev. B 34, 2470 (1986)); Ga in GaN, 23.7 against 19 eV (+25%, IEEE Trans. Nucl. Sci. (2002)). The median error is 19%, against a pass mark of 25%. Of the 13 pairs whose measured values differ by a factor of 1.5 or more, 11 are in the right order, against a mark of 80%, and the error in their log ratios is 32% of those ratios' size, against a mark of 50%. Our rule for an empty site was changed after InP's first results had been seen. That is 7 of the 14 atoms that were planned, and the rest were left out for their cost and their little use in chips. Indium in InP wasn't among them, as its two measurements disagree (3 to 4 eV, and 6.7), but our 10.4 eV is at least 55% over both, and with 6.7 the pairs' order would just miss its mark. Our damage may be among any element and has to last only a picosecond or less, whereas a measurement is put down to one element, and sees only defects that last far longer."], "members": [{"member": "about 3° off [0 0 0 1], 3° from pointing at a bonded neighbour", "note": "Of this element's two sites, the struck one is that with an atom of the other element 3.15 Å away along c.", "r²SCAN": 59.0}, {"member": "about 3° off [0 0 0 −1], 68° from pointing at a bonded neighbour", "note": "The site that is emptied is one of C. In this direction the damage was watched three times as long as in others, since that of one kick had healed, or seemed to change, after the usual time. Of this element's two sites, the struck one is that with an atom of the other element 3.15 Å away along c.", "r²SCAN": 84.8}, {"member": "about 3° off [1 1 −2 0], 37° from pointing at a bonded neighbour", "note": "The site that is emptied is one of C. Of this element's two sites, the struck one is that with an atom of the other element 3.15 Å away along c.", "r²SCAN": 53.8}, {"member": "about 3° off [1 0 −1 0], 17° from pointing at a bonded neighbour", "note": "Of this element's two sites, the struck one is that with an atom of the other element 3.15 Å away along c.", "r²SCAN": 23.7}, {"member": "about 3° off the line of one of its bonds, towards that neighbour, 3° from pointing at a bonded neighbour", "note": "Of this element's two sites, the struck one is that with an atom of the other element 3.15 Å away along c.", "r²SCAN": 21.6}, {"member": "about 3° off the line of one of its bonds, away from that neighbour, 69° from pointing at a bonded neighbour", "note": "Of this element's two sites, the struck one is that with an atom of the other element 3.15 Å away along c.", "r²SCAN": 23.7, "RPBE": 28.4}, {"member": "random direction 1, along [−0.2 −0.8 1 0.35], 54° from pointing at a bonded neighbour", "note": "Of this element's two sites, the struck one is that with an atom of the other element 3.15 Å away along c.", "r²SCAN": 64.5}, {"member": "random direction 2, along [1 −0.01 −0.99 −0.23], 4° from pointing at a bonded neighbour", "note": "The site that is emptied is one of C. Of this element's two sites, the struck one is that with an atom of the other element 3.15 Å away along c.", "r²SCAN": 19.7}, {"member": "random direction 3, along [1 −0.61 −0.39 0.7], 33° from pointing at a bonded neighbour", "note": "In this direction the damage was watched three times as long as in others, since that of one kick had healed, or seemed to change, after the usual time. Of this element's two sites, the struck one is that with an atom of the other element 3.15 Å away along c. At 97.2 eV a site of C is filled only by an atom of Si that is 0.59 bonds from it, and could also be called empty, so the threshold for a vacancy may rest on our rule for an empty site. ", "r²SCAN": 93.0}, {"member": "random direction 4, along [0 1 −1 0.21], 68° from pointing at a bonded neighbour", "note": "Of this element's two sites, the struck one is that with an atom of the other element 3.15 Å away along c.", "r²SCAN": 23.7, "RPBE": 28.4}, {"member": "random direction 5, along [0.71 0.07 −0.78 1], 22° from pointing at a bonded neighbour", "note": "Of this element's two sites, the struck one is that with an atom of the other element 3.15 Å away along c.", "r²SCAN": 64.5}, {"member": "random direction 6, along [0.83 −1 0.17 −0.06], 51° from pointing at a bonded neighbour", "note": "The site that is emptied is one of C. Of this element's two sites, the struck one is that with an atom of the other element 3.15 Å away along c.", "r²SCAN": 49.1}], "agreement": {"margin": 1.0, "RPBE against r²SCAN": {"on_each_member's_sign": {"agree": 2, "disagree": 0}, "on_each_pair's_order": {"agree": 0, "disagree": 0, "too_close_to_tell": 1}, "mean_difference": 4.7, "mean_absolute_difference_as_percent_of_the_mean_size": 19.8, "mean_absolute_difference_in_changes_between_members_as_percent_of_their_mean_size": null}}}, {"quantity": "the threshold displacement energy for a vacancy and an interstitial, in eV", "methods_and_checks": ["Molecular dynamics in r²SCAN, in VASP, from rest, in cells of about 140 to 200 atoms. The damage may be among any of the crystal's elements, and not only the struck one. In tetrahedral semiconductors this method passed its check against measurements. It sets r²SCAN's least threshold for a vacancy and an interstitial, over 10 to 16 directions, against one study's least threshold for each atom, as measured by irradiation with electrons: Si in Si, 10.4 against 12.9 eV (−19%, Loferski and Rappaport, Phys. Rev. 111, 432 (1958)); Ge in Ge, 9.52 against 14.5 eV (−34%, Loferski and Rappaport, Phys. Rev. 111, 432 (1958)); C in diamond, 31.1 against 35 eV (−11%, Phys. Rev. B 14, 3690 (1976)); C in SiC (3C), 18 against 21 eV (−14%, Limoge, C. R. Physique 9, 370 (2008)); As in GaAs, 10.4 against 10 eV (+4%, Barry et al., IEEE Trans. Nucl. Sci. 37, 1726 (1990)); P in InP, 10.4 against 8 eV (+30%, Massarani and Bourgoin, Phys. Rev. B 34, 2470 (1986)); Ga in GaN, 23.7 against 19 eV (+25%, IEEE Trans. Nucl. Sci. (2002)). The median error is 19%, against a pass mark of 25%. Of the 13 pairs whose measured values differ by a factor of 1.5 or more, 11 are in the right order, against a mark of 80%, and the error in their log ratios is 32% of those ratios' size, against a mark of 50%. Our rule for an empty site was changed after InP's first results had been seen. That is 7 of the 14 atoms that were planned, and the rest were left out for their cost and their little use in chips. Indium in InP wasn't among them, as its two measurements disagree (3 to 4 eV, and 6.7), but our 10.4 eV is at least 55% over both, and with 6.7 the pairs' order would just miss its mark. Our damage may be among any element and has to last only a picosecond or less, whereas a measurement is put down to one element, and sees only defects that last far longer."], "members": [{"member": "about 3° off [0 0 0 1], 3° from pointing at a bonded neighbour", "note": "The site that is emptied is one of C. Of this element's two sites, the struck one is that with an atom of the other element 3.15 Å away along c.", "r²SCAN": 64.5}, {"member": "about 3° off [0 0 0 −1], 68° from pointing at a bonded neighbour", "note": "The site that is emptied is one of C. In this direction the damage was watched three times as long as in others, since that of one kick had healed, or seemed to change, after the usual time. Of this element's two sites, the struck one is that with an atom of the other element 3.15 Å away along c.", "r²SCAN": 84.8}, {"member": "about 3° off [1 1 −2 0], 37° from pointing at a bonded neighbour", "note": "The site that is emptied is one of C. Of this element's two sites, the struck one is that with an atom of the other element 3.15 Å away along c.", "r²SCAN": 53.8}, {"member": "about 3° off [1 0 −1 0], 17° from pointing at a bonded neighbour", "note": "The site that is emptied is one of C. Of this element's two sites, the struck one is that with an atom of the other element 3.15 Å away along c.", "r²SCAN": 26.0}, {"member": "about 3° off the line of one of its bonds, towards that neighbour, 3° from pointing at a bonded neighbour", "note": "The site that is emptied is one of C. Of this element's two sites, the struck one is that with an atom of the other element 3.15 Å away along c.", "r²SCAN": 23.7}, {"member": "about 3° off the line of one of its bonds, away from that neighbour, 69° from pointing at a bonded neighbour", "note": "Of this element's two sites, the struck one is that with an atom of the other element 3.15 Å away along c.", "r²SCAN": 23.7}, {"member": "random direction 1, along [−0.2 −0.8 1 0.35], 54° from pointing at a bonded neighbour", "note": "Of this element's two sites, the struck one is that with an atom of the other element 3.15 Å away along c.", "r²SCAN": 64.5}, {"member": "random direction 2, along [1 −0.01 −0.99 −0.23], 4° from pointing at a bonded neighbour", "note": "The site that is emptied is one of C. Of this element's two sites, the struck one is that with an atom of the other element 3.15 Å away along c.", "r²SCAN": 19.7}, {"member": "random direction 3, along [1 −0.61 −0.39 0.7], 33° from pointing at a bonded neighbour", "note": "The site that is emptied is one of C. In this direction the damage was watched three times as long as in others, since that of one kick had healed, or seemed to change, after the usual time. Of this element's two sites, the struck one is that with an atom of the other element 3.15 Å away along c. At 97.2 eV a site of C is filled only by an atom of Si that is 0.59 bonds from it, and could also be called empty, so the threshold for a vacancy may rest on our rule for an empty site. ", "r²SCAN": 102.0}, {"member": "random direction 4, along [0 1 −1 0.21], 68° from pointing at a bonded neighbour", "note": "Of this element's two sites, the struck one is that with an atom of the other element 3.15 Å away along c.", "r²SCAN": 23.7}, {"member": "random direction 5, along [0.71 0.07 −0.78 1], 22° from pointing at a bonded neighbour", "note": "Of this element's two sites, the struck one is that with an atom of the other element 3.15 Å away along c.", "r²SCAN": 64.5}, {"member": "random direction 6, along [0.83 −1 0.17 −0.06], 51° from pointing at a bonded neighbour", "note": "The site that is emptied is one of C. Of this element's two sites, the struck one is that with an atom of the other element 3.15 Å away along c.", "r²SCAN": 49.1}]}, {"quantity": "the energy stored in the relaxed damage that the weakest damaging kick leaves, in eV", "methods_and_checks": ["Single points in VASP, without spin, on the damage that r²SCAN's molecular dynamics left, relaxed in r²SCAN. The members' damage may be of different kinds. These energies haven't been checked against measurements."], "members": [{"member": "about 3° off [0 0 0 1], 3° from pointing at a bonded neighbour", "note": "Of this element's two sites, the struck one is that with an atom of the other element 3.15 Å away along c.", "r²SCAN": 5.95, "PBEsol": 5.29, "RPBE": 5.45, "HSE06": 5.77}, {"member": "about 3° off [0 0 0 −1], 68° from pointing at a bonded neighbour", "note": "The site that is emptied is one of C. In this direction the damage was watched three times as long as in others, since that of one kick had healed, or seemed to change, after the usual time. Of this element's two sites, the struck one is that with an atom of the other element 3.15 Å away along c.", "r²SCAN": 17.45, "PBEsol": 15.62, "RPBE": 16.14, "HSE06": 17.46}, {"member": "about 3° off [1 1 −2 0], 37° from pointing at a bonded neighbour", "note": "The site that is emptied is one of C. Of this element's two sites, the struck one is that with an atom of the other element 3.15 Å away along c.", "r²SCAN": 11.78, "PBEsol": 10.78, "RPBE": 11.05, "HSE06": 11.81}, {"member": "about 3° off [1 0 −1 0], 17° from pointing at a bonded neighbour", "note": "Of this element's two sites, the struck one is that with an atom of the other element 3.15 Å away along c.", "r²SCAN": 6.43, "PBEsol": 5.8, "RPBE": 5.96, "HSE06": 6.32}, {"member": "about 3° off the line of one of its bonds, towards that neighbour, 3° from pointing at a bonded neighbour", "note": "Of this element's two sites, the struck one is that with an atom of the other element 3.15 Å away along c.", "r²SCAN": 6.51, "PBEsol": 5.9, "RPBE": 6.06, "HSE06": 6.42}, {"member": "about 3° off the line of one of its bonds, away from that neighbour, 69° from pointing at a bonded neighbour", "note": "Of this element's two sites, the struck one is that with an atom of the other element 3.15 Å away along c.", "r²SCAN": 14.27, "PBEsol": 13.67, "RPBE": 13.93, "HSE06": 14.52}, {"member": "random direction 1, along [−0.2 −0.8 1 0.35], 54° from pointing at a bonded neighbour", "note": "Of this element's two sites, the struck one is that with an atom of the other element 3.15 Å away along c.", "r²SCAN": 17.93, "PBEsol": 15.9, "RPBE": 16.25, "HSE06": 17.83}, {"member": "random direction 2, along [1 −0.01 −0.99 −0.23], 4° from pointing at a bonded neighbour", "note": "The site that is emptied is one of C. Of this element's two sites, the struck one is that with an atom of the other element 3.15 Å away along c.", "r²SCAN": 10.71, "PBEsol": 9.76, "RPBE": 10.0, "HSE06": 10.69}, {"member": "random direction 3, along [1 −0.61 −0.39 0.7], 33° from pointing at a bonded neighbour", "note": "In this direction the damage was watched three times as long as in others, since that of one kick had healed, or seemed to change, after the usual time. Of this element's two sites, the struck one is that with an atom of the other element 3.15 Å away along c. At 97.2 eV a site of C is filled only by an atom of Si that is 0.59 bonds from it, and could also be called empty, so the threshold for a vacancy may rest on our rule for an empty site. ", "r²SCAN": 7.94, "PBEsol": 7.06, "RPBE": 7.27, "HSE06": 7.78}, {"member": "random direction 4, along [0 1 −1 0.21], 68° from pointing at a bonded neighbour", "note": "Of this element's two sites, the struck one is that with an atom of the other element 3.15 Å away along c.", "r²SCAN": 14.27, "PBEsol": 13.67, "RPBE": 13.93, "HSE06": 14.52}, {"member": "random direction 5, along [0.71 0.07 −0.78 1], 22° from pointing at a bonded neighbour", "note": "Of this element's two sites, the struck one is that with an atom of the other element 3.15 Å away along c.", "r²SCAN": 24.6, "PBEsol": 23.06, "RPBE": 23.68, "HSE06": 24.98}, {"member": "random direction 6, along [0.83 −1 0.17 −0.06], 51° from pointing at a bonded neighbour", "note": "The site that is emptied is one of C. Of this element's two sites, the struck one is that with an atom of the other element 3.15 Å away along c.", "r²SCAN": 10.58, "PBEsol": 9.62, "RPBE": 9.87, "HSE06": 10.58}], "agreement": {"margin": 0.2, "all methods": {"on_each_member's_sign": {"agree": 12, "disagree": 0}, "on_each_pair's_order": {"agree": 62, "disagree": 0, "too_close_to_tell": 4}}, "PBEsol against r²SCAN": {"on_each_member's_sign": {"agree": 12, "disagree": 0}, "on_each_pair's_order": {"agree": 63, "disagree": 0, "too_close_to_tell": 3}, "mean_difference": -1.02, "mean_absolute_difference_as_percent_of_the_mean_size": 8.3, "mean_absolute_difference_in_changes_between_members_as_percent_of_their_mean_size": 8.4}, "RPBE against r²SCAN": {"on_each_member's_sign": {"agree": 12, "disagree": 0}, "on_each_pair's_order": {"agree": 62, "disagree": 0, "too_close_to_tell": 4}, "mean_difference": -0.736, "mean_absolute_difference_as_percent_of_the_mean_size": 5.9, "mean_absolute_difference_in_changes_between_members_as_percent_of_their_mean_size": 6.7}, "HSE06 against r²SCAN": {"on_each_member's_sign": {"agree": 12, "disagree": 0}, "on_each_pair's_order": {"agree": 63, "disagree": 0, "too_close_to_tell": 3}, "mean_difference": 0.0217, "mean_absolute_difference_as_percent_of_the_mean_size": 1.1, "mean_absolute_difference_in_changes_between_members_as_percent_of_their_mean_size": 3.1}}}]}